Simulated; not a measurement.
{"formula": "Ca2UHfN4", "space_group": "P2/m", "property": "band gap", "method": {"name": "HSE06, without phonons or spin–orbit coupling", "program": "dft", "known_error": "In our tests HSE06 left no gap in two magnets that are measured to have one of about 1 eV or more."}, "notes": ["The calculation keeps the crystal's symmetry, so it could miss a gap that needs orbitals or charges to order, or atoms to pair.", "The remaining notes are on the crystal's structure and ground state.", "A partly filled 5f shell has several states in r²SCAN, and a calculation can end in one that is up to 0.1 eV per atom above the lowest, with another gap and another ranking of the magnetic orders. In our tests, r²SCAN's volumes for metals with moments on uranium ran from 4% too small to 7% too large. In our tests against measurement, r²SCAN bound U₂N₃ too strongly, by 0.12 to 0.15 eV per atom, though it had UN's formation energy right.", "DFT can miss strong correlation in the 5f bands of uranium, so the real states at the Fermi level may be quite different.", "r²SCAN can give a metal moments that are too large, or that the real one lacks, and can choose the wrong order."], "caution": "The crystal's structure or ground state is in some doubt; see the notes after the results.", "values": {"band_gap_eV": 0.0}, "structure": {"cell": {"a": 5.861, "b": 3.397, "c": 5.936, "beta": 108.62}, "sites": [["Ca", "1a", 0, 0, 0], ["Ca", "1e", 0.5, 0.5, 0], ["U", "1f", 0, 0.5, 0.5], ["Hf", "1g", 0.5, 0, 0.5], ["N", "2m", 0.2504, 0, 0.7159], ["N", "2n", 0.2659, 0.5, 0.2889]], "relaxed_in": "r²SCAN", "starting_structure": "a calculated one from the Alexandria database"}, "ground_state": {"method": "r²SCAN", "program": "dft", "energy_above_hull_meV_per_atom": 31, "band_gap_eV": 0.0, "band_gap_with_spin_orbit_eV": 0.0, "magnetic_order": "ferromagnetic"}, "notes_on_the_results": {"notes": ["Neither spin has a gap at the Fermi level in HSE06.", "The remaining notes are on the crystal's structure and ground state.", "The ground state's moments on uranium are the spins alone, without the orbital moments that spin–orbit coupling brings. The real moments on uranium, and their order, may be quite different, and in many such metals they vanish.", "Spin–orbit coupling takes the ground state's density of states at the Fermi level from 0.27 to 0.33 per eV per atom."]}, "run_times": {"this_property": ["HSE06 single point with band energies, 2 runs (8 atoms, 128 k-points, bands at 4 k-points, spin-polarised): 3.1 to 3.6 min each on 16 vCPUs (Intel Xeon).", "PBEsol+U single point, 3 runs (8 atoms, 45 k-points, spin-polarised): 9 to 19 s each on 4 vCPUs (Intel Xeon), summing to 42 s.", "PBEsol+U search for the lowest filling of the orbitals (8 atoms, 45 k-points, spin-polarised, light settings): 30 s on 4 vCPUs (Intel Xeon).", "Together these used 1.9 vCPU-hours."]}}